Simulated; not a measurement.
{"formula": "TlCaCl3", "space_group": "Cmcm", "property": "orbital make-up of the electronic states", "method": {"name": "r²SCAN+rVV10, with Löwdin's projections of the states", "program": "our DFT code", "known_error": "In our tests on 61 crystals, our DFT code and VASP agreed within 0.05 eV on a centre and 1 point on a share nine times in ten, but another choice of orbitals often changes a share by 10 to 60% of itself, and typically moves a centre by 0.1 eV, or by 0.3 for an early metal's d and 0.7 for a metal's p."}, "notes": ["Our DFT code projects the states on free atoms' orbitals, made orthogonal by Löwdin's method, and our own script averages over energy, so counts and shares are approximate.", "A shell's centre is the mean energy of the middle 80% of its filled states, over all its element's atoms, and its marks are the means around their 10% and 90% points. Its count includes its share of the bonds, so a formally empty shell has one too.", "Energies are from the valence-band top, and states are counted down to −17 eV. A shell may have gaps between its marks, so its centre is a mean and needn't be a level. Weight in a distant band can pull a mark far out, and the centre too.", "The shares of the highest filled and the lowest empty state are means over any states that are degenerate with them. Those within 0.3 eV can differ, since a flatter band nearby can outweigh that state.", "The rest of the states lies in shells that aren't named, such as most elements' outer s, or in no orbital, as between the atoms. Most metals' empty p shells aren't projected on, so their neighbours' counts and shares take in part of that weight.", "The empty d shell of Ca is projected on for the shares, and not for the counts.", "The d shell of Ca is wide enough to take in part of the neighbours' states, so its weight in the filled states can be too high.", "These states are calculated without spin–orbit coupling, which would split Tl 6p.", "The remaining notes are on the crystal's structure and ground state.", "Without spin–orbit coupling, the gap in r²SCAN+rVV10 of a halide of Tl or Pb is typically about 10% too narrow.", "With spin–orbit coupling a gap in r²SCAN+rVV10 is usually too narrow, so it needn't be nearer the real one than the gap without."], "caution": "The crystal's structure or ground state is in some doubt; see the notes after the results.", "values": {"filled_shells": {"Tl 6s": {"electrons_per_atom": 1.9, "centre_eV": -2.74, "lower_mark_eV": -4.3, "upper_mark_eV": -0.3}, "Tl 6p": {"electrons_per_atom": 0.8, "centre_eV": null, "lower_mark_eV": null, "upper_mark_eV": -1.4}, "Cl 3p": {"electrons_per_atom": 5.7, "centre_eV": -1.69, "lower_mark_eV": -2.8, "upper_mark_eV": -0.8}}, "shares_within_0.3_eV_of_the_valence_band_top_percent": {"Cl 3p": 64, "Tl 6s": 33, "Ca 3d": 2, "the rest": 1}, "shares_within_0.3_eV_of_the_conduction_band_bottom_percent": {"Tl 6p": 73, "Cl 3p": 9, "Ca 3d": 6, "the rest": 11}, "shares_of_the_highest_filled_state_percent": {"Cl 3p": 65, "Tl 6s": 32, "Tl 6p": 1, "the rest": 1}, "shares_of_the_lowest_empty_state_percent": {"Tl 6p": 61, "Ca 3d": 15, "Cl 3p": 2, "the rest": 22}}, "structure": {"cell": {"a": 4.04, "b": 13.256, "c": 10.3}, "sites": [["Tl", "4c", 0, 0.2566, 0.25], ["Ca", "4a", 0, 0, 0], ["Cl", "4c", 0, 0.9382, 0.25], ["Cl", "8f", 0, 0.3652, 0.5457]], "relaxed_in": "r²SCAN+rVV10", "starting_structure": "a calculated one from the Materials Project"}, "ground_state": {"method": "r²SCAN+rVV10", "program": "our DFT code", "energy_above_hull_meV_per_atom": 0, "magnetic_order": "none"}, "notes_on_the_results": {"notes": ["Part of Tl 6p lies far down, among the s bands, which pull its lower mark down to −13.9 eV, and can pull its centre too, which comes out at −4.53 eV, so neither is given as a value.", "The remaining notes are on the crystal's structure and ground state.", "Learned potentials relaxed some other structures of this formula and put them higher, and DFT didn't calculate them, so one may still be lower."]}, "run_times": {"this_property": ["Our DFT code, r²SCAN+rVV10 single point with density of states, 2 runs (10 atoms, 147 k-points, 1,176-point k-mesh for the density of states): 27 s each on 16 vCPUs (Intel Xeon).", "Of these, the runs added for the analysis of the shells (methods run: r²SCAN+rVV10) used 7.2 vCPU-minutes.", "Of these, the runs added for the analysis of the band edges (methods run: r²SCAN+rVV10) used 7.2 vCPU-minutes.", "A calculation may also rest on runs that weren't added for it."]}}